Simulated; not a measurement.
{"formula": "Th2Ge", "space_group": "I4/mcm", "property": "surface energy and work function", "of": {"face": "(1 0 1)", "termination": "Th, with Ge at 0.41 Å beneath it as cut"}, "method": {"name": "r²SCAN on a slab", "program": "dft", "known_error": "In our r²SCAN tests, work functions were 0.2 eV too low on average and up to 0.7 (37 faces of 16 crystals), and five elements' mean surface energies within 21% of measurement; compounds' are untested."}, "notes": ["The surface stress is rough: in our test on one face of a metal, it went from 0.8 to 1.9 N/m with the mesh and the thickness.", "The cut breaks 25.2 Th–Th (3.44 to 3.93 Å), 11.2 Th–Ge (3.17 Å) and 2.8 Ge–Ge (3.04 Å) bonds per nm², for the two new faces together.", "The slab is bare and stoichiometric. A learned potential (PET-OMat) chose its cut and starting positions, from which r²SCAN relaxed it. A reconstruction may have been missed, and no other thickness was tried.", "The values leave out spin–orbit coupling."], "values": {"surface_energy_J_per_m2": 1.36, "work_function_eV": 2.97, "tensile_surface_stress_averaged_over_directions_N_per_m": 1.8, "outer_atoms_move_out_from_slab_middle_A": {"Th": -0.19}}, "structure": {"cell": {"a": 7.429, "c": 6.084}, "sites": [["Th", "8h", 0.1636, 0.6636, 0], ["Ge", "4a", 0, 0, 0.25]], "relaxed_in": "r²SCAN", "starting_structure": "a calculated one from the Materials Project", "slab": {"atoms": 18, "thickness_A": 14.1, "surface_cell": {"a": 6.07, "b": 6.07, "gamma": 104.5}}}, "ground_state": {"method": "r²SCAN", "program": "dft", "energy_above_hull_meV_per_atom": 0, "magnetic_order": "none"}, "run_times": {"this_property": ["The learned potential PET-OMat, first guess at the structure, which DFT may not use (6 atoms): 11 s on 4 vCPUs (AMD EPYC).", "The learned potential PET-OMat, screening and relaxations of candidate slabs, 4 runs (at most 112 atoms): from 26 s (1 face) to 1.9 min (13 faces) on 16 vCPUs (AMD EPYC), summing to 3.5 min.", "r²SCAN relaxation in a fixed cell, 2 runs (18 atoms, 36 k-points, cell with vacuum): 80 s (5 steps) and 2.8 min (6 steps) on 4 vCPUs (Intel Xeon).", "r²SCAN single point (18 atoms, 81 k-points, cell with vacuum): 22 s on 16 vCPUs (AMD EPYC).", "r²SCAN single point, 2 runs (6 atoms): 22 s (1,053 k-points) and 24 s (1,134 k-points) on 4 vCPUs (AMD EPYC 9R45).", "r²SCAN single point (18 atoms, 81 k-points, cell with vacuum): 4 s on one H100 GPU.", "r²SCAN relaxation in a fixed cell (24 atoms, 30 k-points, cell with vacuum, 4 steps): 32 s on 16 vCPUs (AMD EPYC).", "r²SCAN single point (24 atoms, 72 k-points, cell with vacuum): 37 s on 16 vCPUs (AMD EPYC).", "r²SCAN single point (6 atoms, 1,296 k-points): 41 s on 4 vCPUs (AMD EPYC).", "Together these used 1.7 vCPU-hours and 4 s of an H100.", "These runs were for 3 cuts of its faces together."]}}